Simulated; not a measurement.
{"formula": "Cs2TlTcCl6", "space_group": "Fm-3m", "property": "magnetic ground state among collinear orders", "method": {"name": "r²SCAN+rVV10", "program": "dft", "known_error": "On insulators without a U in our tests, it told rightly whether a magnet has a net moment or is an antiferromagnet in 124 of 135, missed measured ordered moments by 0.4 μB on average, and gave an order to 9 of 22 that really have none. Its competing phases and elements may have used any of our builds. Put on one zero, their energies agreed within 0.13 meV per atom in nine of ten, but about one magnetic run in fifty ended in another state."}, "notes": ["The moments are spins alone, and a site's is that within a sphere whose radius is about 0.4 of its atom's shortest bond. That holds only a third to three quarters of a 4d or 5d ion's spin.", "The values with spin–orbit coupling rest on a further run, with no atom moved and the spins started along c. All the others leave it out.", "Without a U, the gap in r²SCAN+rVV10 of a compound with moments on an open d shell can be several times too narrow."], "caution": "Some of these results are doubtful; see the notes after them.", "values": {"magnetic_order": "antiferromagnetic", "kind_of_order_is_decided_in_this_method": true, "net_moment_μB_per_formula_unit": 0.0, "site_moments_μB": {"Tc": [1.43, -1.43], "Cl": [0.02, -0.02]}, "with_spin_orbit": {"sizes_of_spin_moments_μB": {"Tc": 1.43}}, "without_it_on_the_same_k_points": {"sizes_of_spin_moments_μB": {"Tc": 1.43}}, "list_of_orders_from_another_structure_or_filling": [{"order": "the ground state's order (spins opposed in 1/3 of the Tc–Tc pairs at 7.56 Å)", "energy_meV_per_magnetic_atom": -0.7}, {"order": "parallel spins", "energy_meV_per_magnetic_atom": 0}, {"order": "spins opposed in all of the Tc–Tc pairs at 7.56 Å", "energy_meV_per_magnetic_atom": 147}]}, "structure": {"cell": {"a": 10.729}, "sites": [["Cs", "8c", 0.25, 0.25, 0.25], ["Tl", "4a", 0, 0, 0], ["Tc", "4b", 0.5, 0.5, 0.5], ["Cl", "24e", 0.2764, 0, 0]], "relaxed_in": "r²SCAN+rVV10", "starting_structure": "a calculated one from the Alexandria database"}, "ground_state": {"method": "r²SCAN+rVV10", "program": "dft", "energy_above_hull_meV_per_atom": 75}, "notes_on_the_results": {"notes": ["By their coarse meshes of k-points, the list's energies can be several meV off.", "The runs in the list of orders had another structure, spin state or filling of the orbitals than the ground state, so their energies don't measure the coupling of its spins.", "Spins are opposed in half of the Tc–Tc pairs at 7.59 Å and in all at 10.73 Å. The spins form alternating (111) layers, 6.2 Å apart. With its spins parallel, the net moment is 2.00 μB per formula unit, which counts the spin outside the spheres too.", "This is the lowest state found from 11 collinear starts. The list's distances and energies, per Tc, are from rougher runs with fewer k-points, on one structure close to the final one. With the two compared states relaxed and with the full k-points, this state lies 2.1 meV per Tc below parallel spins. In the list, the state at +147 is a metal.", "Parallel spins gain 202 meV per Tc on leaving the crystal's symmetry, under which the electrons share a degenerate level's orbitals equally. That comes from filling some of those orbitals rather than others, together with the distortion, and mostly from the filling if the atoms hardly move. The comparison of the orders allows for it.", "A distortion to a lower symmetry strains the crystal by up to 0.6% and shifts atoms by up to 0.03 Å, which is averaged out in the structure that is given."]}}